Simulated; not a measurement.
{"formula": "CePd2Ge2", "space_group": "I4/mmm", "property": "orbital make-up of the electronic states", "method": {"name": "r²SCAN, with Löwdin's projections of the states", "program": "our DFT code", "known_error": "In our tests on 61 crystals, our DFT code and VASP agreed within 0.05 eV on a centre and 1 point on a share nine times in ten, but another choice of orbitals often changes a share by 10 to 60% of itself, and typically moves a centre by 0.1 eV, or by 0.3 for an early metal's d and 0.7 for a metal's p."}, "notes": ["Our DFT code projects the states on free atoms' orbitals, made orthogonal by Löwdin's method, and our own script averages over energy, so counts and shares are approximate.", "A shell's centre is the mean energy of the middle 80% of its filled states, over all its element's atoms, and its marks are the means around their 10% and 90% points. Its count includes its share of the bonds, so a formally empty shell has one too.", "Energies are from the Fermi level, and states are counted down to −12 eV, or −17 for Ce 5d, Ge 4s and Ge 4p. A shell may have gaps between its marks, so its centre is a mean and needn't be a level. Weight in a distant band can pull a mark far out, and the centre too.", "Densities of states are of both spins, and are converged to about 5%, except beside narrow peaks and in dips. Those at the Fermi level are averaged over about 0.1 eV, so beside a steep edge they take in its tail.", "The rest of the states lies in shells that aren't named, such as most elements' outer s, or in no orbital, as between the atoms. Most metals' empty p shells aren't projected on, so their neighbours' counts and shares take in part of that weight.", "The d shell of Ce is wide enough to take in part of the neighbours' states, so its weight in the filled states and at the Fermi level can be too high.", "These states are calculated without spin–orbit coupling, which would split Ce 4f.", "The remaining notes are on the crystal's structure and ground state.", "r²SCAN leaves the 4f electron of trivalent Ce at the Fermi level, which can make an insulator a metal. A partly filled 4f shell has several states in r²SCAN, and a calculation can end in one that is up to 0.1 eV per atom above the lowest.", "r²SCAN can give a metal moments that are too large, or that the real one lacks, and can choose the wrong order."], "caution": "The crystal's structure or ground state is in some doubt; see the notes after the results.", "structure": {"cell": {"a": 4.348, "c": 10.078}, "sites": [["Ce", "2a", 0, 0, 0], ["Pd", "4d", 0, 0.5, 0.25], ["Ge", "4e", 0, 0, 0.3775]], "relaxed_in": "r²SCAN", "starting_structure": "a calculated one from the Materials Project"}, "values": {"filled_shells": {"Ce 5d": {"electrons_per_atom": 2.1, "centre_eV": -2.42, "lower_mark_eV": -7.6, "upper_mark_eV": -0.3}, "Ce 4f": {"electrons_per_atom": 1.1, "centre_eV": -0.41, "lower_mark_eV": -1.8, "upper_mark_eV": -0.1}, "Pd 4d": {"electrons_per_atom": 9.3, "centre_eV": -3.4, "lower_mark_eV": -4.9, "upper_mark_eV": -1.6}, "Ge 4s": {"electrons_per_atom": 1.3, "centre_eV": -9.05, "lower_mark_eV": -10.5, "upper_mark_eV": -3.7}, "Ge 4p": {"electrons_per_atom": 2.8, "centre_eV": -3.18, "lower_mark_eV": -6.0, "upper_mark_eV": -0.5}}, "states_at_the_fermi_level_per_eV_per_atom": 0.57, "mean_states_per_eV_per_atom_in_ranges_from_the_fermi_level": {"−1.5 to 0 eV": 0.77, "−0.3 to 0 eV": 0.87, "0 to 0.3 eV": 0.52, "0 to 1.5 eV": 1.35}, "shares_at_the_fermi_level_percent": {"Ce 4f": 26, "Ge 4p": 23, "Pd 4d": 22, "Ce 5d": 21, "Ge 4s": 3, "the rest": 5}, "states_at_the_fermi_level_per_eV_per_atom_of_its_element": {"Ce 5d": 0.59, "Ce 4f": 0.74, "Pd 4d": 0.31, "Ge 4s": 0.046, "Ge 4p": 0.33}}, "ground_state": {"method": "r²SCAN", "program": "our DFT code", "energy_above_hull_meV_per_atom": 0, "magnetic_order": "antiferromagnetic"}, "notes_on_the_results": {"notes": ["Within 1.5 eV of the Fermi level the density of states, per eV and atom and averaged over about 0.1 eV, is highest (4.49) at the upper end of that range. Within 1.5 eV of the Fermi level it is lowest (0.45) at the lower end of that range.", "The remaining notes are on the crystal's structure and ground state.", "Learned potentials relaxed some other structures of this formula and put them higher, and DFT didn't calculate them, so one may still be lower."]}, "run_times": {"this_property": ["Our DFT code, r²SCAN single point with density of states (10 atoms, 294 k-points, 1,859-point k-mesh for the density of states, spin-polarised): 88 s on 16 vCPUs (AMD EPYC)."]}}